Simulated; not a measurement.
{"formula": "LaMoB4", "space_group": "Pbam", "property": "effective masses", "method": {"name": "r²SCAN without spin–orbit coupling or phonons, as the bare bands' conductivity masses, averaged over each edge's carriers at 300 K", "program": "The DFT code and BoltzTraP2 26.3.1", "known_error": "In our tests against HSE06 with spin–orbit coupling, r²SCAN's mean masses were 8% off for the electrons of 12 semiconductors and 13% off for the holes of nine, which were mostly too light."}, "notes": ["A carrier's mass is the harmonic mean over directions.", "The distance to the next band is the least at one k-point, among the states within 0.1 eV of the edge.", "Coordinates of k are in the reciprocal axes of the conventional cell.", "The remaining notes are on the crystal's structure and ground state.", "In an intermetallic compound, boride, carbide or silicide of a transition metal, the gap in r²SCAN can be too wide as well as too narrow."], "caution": "Some of these results are doubtful; see the notes after them.", "structure": {"cell": {"a": 6.174, "b": 11.961, "c": 3.769}, "sites": [["La", "4g", 0.1239, 0.1508, 0], ["Mo", "4g", 0.1244, 0.4191, 0], ["B", "4h", 0.0235, 0.6881, 0.5], ["B", "4h", 0.1111, 0.5454, 0.5], ["B", "4h", 0.1413, 0.9674, 0.5], ["B", "4h", 0.2241, 0.8185, 0.5]], "relaxed_in": "r²SCAN", "starting_structure": "a calculated one from the Alexandria database"}, "values": {"electron_mass_mₑ": 0.66, "electron_masses_by_direction_mₑ": {"along a": 0.58, "along b": 0.65, "along c": 0.78}, "electron_density_of_states_mass_mₑ": 1.6, "effective_density_of_conduction_states_at_300_K_per_cm3": 5.1e+19, "conduction_bottom_at": "near k = (0, 0, 0.26)", "distance_to_the_next_conduction_band_eV": 0.0, "hole_mass_mₑ": 0.63, "hole_masses_by_direction_mₑ": {"along c": 0.39, "along a": 0.67, "along b": 1.4}, "hole_density_of_states_mass_mₑ": 1.4, "effective_density_of_valence_states_at_300_K_per_cm3": 4.2e+19, "valence_top_at": "near k = (0.29, 0, 0)", "distance_to_the_next_valence_band_eV": 0.0}, "ground_state": {"method": "r²SCAN", "program": "dft", "energy_above_hull_meV_per_atom": 43, "magnetic_order": "none"}, "notes_on_the_results": {"notes": ["HSE06 puts the conduction bottom near k = (0.45, 0, 0.09), so the electrons' masses may differ from these."]}, "run_times": {"this_property": ["r²SCAN single point with band energies, 6 runs (24 atoms, 80 k-points): from 12 s (bands at 48 k-points) to 25 s (bands at 248 k-points) on 16 vCPUs (AMD EPYC), summing to 2.0 min.", "r²SCAN single point with band energies (24 atoms, 80 k-points, bands at 2 k-points): 15 s on 4 vCPUs (AMD EPYC).", "BoltzTraP2, band interpolation and Boltzmann transport (24 atoms, 6 bands, 763 irreducible k-points): 17 s on 4 vCPUs (AMD EPYC).", "Together these used 34 vCPU-minutes."]}}